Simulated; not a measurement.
{"formula": "Na2Zn2Si2O7", "space_group": "Ama2", "property": "dielectric response", "method": {"name": "r²SCAN perturbation theory, at 0 K", "program": "dft", "known_error": "In our tests against measurements, in r²SCAN, electronic permittivities of main-group and closed-shell compounds were typically 4% too high (65 crystals), and static ones under 20 were 4% off (85, mostly measured at room temperature)."}, "notes": ["The indices and the reflectance, at normal incidence, hold well below the gap and above the vibrations, and the polarisability is by Clausius and Mossotti's relation. A single permittivity is a mean over directions, and the single index and the reflectance follow from the mean electronic permittivity. The principal indices are listed lowest first, and the birefringence is their spread.", "Tensors have x along a and y in the plane of a and b, and a Born tensor is that of the atom at its site's listed position, with a row for each direction of the field. An element's sites are numbered in the structure's order.", "The listed frequencies are harmonic, at Γ and transverse, with each degenerate set given once. Stability away from Γ wasn't calculated.", "The static permittivity is for a cell that keeps its shape, so it leaves out any part from a piezoelectric strain.", "The remaining notes are on the crystal's structure and ground state.", "The gap in r²SCAN is typically 20 to 30% too narrow, by our tests."], "values": {"static_permittivity": 6.92, "electronic_permittivity": 2.71, "ionic_permittivity": 4.21, "refractive_index": 1.65, "principal_refractive_indices": [1.631, 1.65, 1.656], "birefringence": 0.025, "reflectance_below_the_gap": 0.06, "electronic_polarisability_Å3_per_formula_unit": 13.8, "static_permittivity_tensor": [[6.69, 0, 0], [0, 7.67, 0], [0, 0, 6.39]], "electronic_permittivity_tensor": [[2.66, 0, 0], [0, 2.72, 0], [0, 0, 2.74]], "born_charges_e": [{"site": "Na1", "mean": 1.06, "tensor": [[0.95, -0.02, 0], [-0.06, 1.14, 0], [0, 0, 1.1]]}, {"site": "Na2", "mean": 1.13, "tensor": [[1.17, 0, 0], [0, 1.1, -0.03], [0, -0.02, 1.11]]}, {"site": "Zn", "mean": 2.0, "tensor": [[1.77, -0.05, 0.05], [-0.06, 2.09, -0.19], [0.03, 0.11, 2.13]]}, {"site": "Si", "mean": 3.01, "tensor": [[3.25, -0.14, 0.03], [0.19, 2.89, 0.48], [-0.2, -0.23, 2.88]]}, {"site": "O1", "mean": -1.84, "tensor": [[-3.03, 0, 0], [0, -1.31, -0.02], [0, 0.13, -1.17]]}, {"site": "O2", "mean": -1.8, "tensor": [[-1.88, -0.32, 0.1], [-0.36, -1.58, 0.29], [0.11, 0.43, -1.95]]}, {"site": "O3", "mean": -1.68, "tensor": [[-1.35, -0.17, -0.27], [-0.17, -1.48, -0.3], [-0.14, -0.15, -2.21]]}, {"site": "O4", "mean": -1.7, "tensor": [[-1.34, 0.36, -0.02], [0.26, -2.38, -0.28], [0.02, -0.14, -1.37]]}], "infrared_active_frequencies_cm-1": [65, 73, 79, 101, 125, 133, 135, 142, 143, 146, 148, 161, 181, 187, 188, 201, 202, 207, 218, 227, 236, 247, 265, 273, 296, 309, 309, 312, 348, 358, 364, 374, 385, 416, 441, 463, 478, 493, 503, 525, 549, 557, 559, 574, 583, 693, 694, 837, 894, 907, 928, 943, 950, 954, 966, 966, 970], "permittivity_that_each_adds": [0.04, 0.03, 0.2, 0.01, 0.09, 0.01, 0.53, 0.02, 0.08, 0.03, 0.0, 0.11, 0.0, 0.17, 0.0, 0.46, 0.08, 0.01, 0.34, 0.01, 0.36, 0.05, 0.1, 0.08, 0.08, 0.09, 0.05, 0.0, 0.02, 0.0, 0.0, 0.02, 0.0, 0.16, 0.02, 0.09, 0.03, 0.0, 0.06, 0.03, 0.0, 0.06, 0.03, 0.09, 0.0, 0.01, 0.03, 0.11, 0.03, 0.04, 0.01, 0.04, 0.08, 0.04, 0.09, 0.06, 0.03], "other_optical_frequencies_cm-1": [66, 77, 144, 164, 191, 204, 231, 285, 310, 345, 424, 502, 524, 560, 873, 915, 962, 1022], "highest_polar_longitudinal_frequency_cm-1": 1046}, "structure": {"cell": {"a": 13.634, "b": 9.2, "c": 5.089}, "sites": [["Na", "4a", 0, 0, 0], ["Na", "4b", 0.25, 0.0361, 0.0139], ["Zn", "8c", 0.0801, 0.2141, 0.5474], ["Si", "8c", 0.1403, 0.3787, 0.0407], ["O", "4b", 0.25, 0.312, 0.1173], ["O", "8c", 0.0625, 0.2636, 0.1735], ["O", "8c", 0.1271, 0.3875, 0.7266], ["O", "8c", 0.1285, 0.036, 0.6785]], "relaxed_in": "r²SCAN", "starting_structure": "a calculated one from the Materials Project"}, "ground_state": {"method": "r²SCAN", "program": "dft", "energy_above_hull_meV_per_atom": 0, "magnetic_order": "none"}, "notes_on_the_results": {"notes": ["Of the 4.21 that the ions add to the mean permittivity, 0.53 comes from the vibration at 135 cm⁻¹ (kinetic energy 81% Na and 11% O), 0.46 from that at 201 cm⁻¹ (57% Na, 19% Zn and 16% O) and 0.36 from that at 236 cm⁻¹ (57% O and 24% Zn). The lowest vibration that adds 0.1 or more is at 79 cm⁻¹ (30% Zn, 28% O, 28% Na and 14% Si), and adds 0.20. The polar vibrations' mean frequency, weighted by what each adds and taken over inverse squares, is 185 cm⁻¹. That leaves out those under 79 cm⁻¹, which together add only 0.07.", "The lowest optical vibration's kinetic energy is 39% Zn, 34% O, 15% Na and 12% Si, and the highest one's 71% O and 29% Si."]}, "run_times": {"this_property": ["r²SCAN DFPT Γ-point phonons, permittivity and Born charges with their ground state (26 atoms, 30 k-points, further k-points of its own for the field's response): 7 s on one H100 GPU."]}}